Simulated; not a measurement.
{"formula": "Pu2HBr3", "space_group": "C2/m", "property": "relaxed structure and formation energy", "method": {"name": "r²SCAN+rVV10", "program": "dft", "known_error": "On compounds of Pa to Cm in our tests, with or without rVV10, it missed over 50 measured formation enthalpies by 0.07 to 0.08 eV per atom and 147 volumes by 2.2% on average."}, "notes": ["A learned potential took the relaxation's first steps, and DFT finished it. No distortion of lower symmetry was looked for, except any that an order of spins or orbitals brings, so the crystal may be unstable against one.", "The values with spin–orbit coupling rest on a further run, with no atom moved and the spins started along c. All the others leave it out. With Pa to Cm we haven't tested the coupling's effect on the formation energy against measurement, and it can differ much between functionals and between programs.", "The hull is built from a list of measured and predicted phases of these elements, in the same method. Most of those were relaxed by a learned potential and then loosely by DFT, which in a few left the potential's cell as it was.", "In our tests the cohesive energies of Th to Cm missed by up to 1 eV per atom.", "The density takes Pu's mass number as 244.", "A label such as Pu1 counts that element's sites, in the structure's order.", "Our list of phases has no other structure of this formula, so none was compared.", "A partly filled 5f shell has several states in r²SCAN, and a calculation can end in one that is up to 0.1 eV per atom above the lowest, with another gap and another ranking of the magnetic orders. In our tests, r²SCAN's volumes for metals with moments on plutonium ran from 6% too small to 10% too large.", "The moments on plutonium are the spins alone, without the orbital moment, which opposes the spin and is usually as large or larger. The real moments on plutonium, and their order, may be quite different, and in many such metals they vanish. With five 5f electrons plutonium's real moment is about 1 μB at most, and with six it is zero, so a larger spin here doesn't mean a larger real moment.", "Plutonium has no stable isotope, so this crystal is radioactive.", "Without a U, r²SCAN+rVV10 can turn an insulating oxide or halide with moments into a metal.", "r²SCAN+rVV10 can give a metal moments that are too large, or that the real one lacks, and can choose the wrong order."], "caution": "Some of these results are doubtful; see the notes after them.", "values": {"formation_energy_eV_per_atom": -1.484, "energy_above_hull_meV_per_atom": 34, "cohesive_energy_eV_per_atom": 3.85, "band_gap_eV": 0.0, "states_at_fermi_level_per_eV_per_atom": 0.63, "unenhanced_sommerfeld_coefficient_mJ_per_K2_per_mol_of_atoms": 1.48, "density_g_per_cm3": 7.67, "volume_Å3_per_atom": 26.31, "magnetic_order": "antiferromagnetic", "kind_of_order_is_decided_in_this_method": true, "net_moment_μB_per_formula_unit": 0.0, "formation_energy_with_spin_orbit_eV_per_atom": -1.421, "band_gap_with_spin_orbit_eV": 0.0, "states_at_fermi_level_with_spin_orbit_per_eV_per_atom": 0.6, "dimensions_of_bonding": 3, "is_polar": false, "nearest_neighbours_Å": {"Pu–H": 2.39, "Pu–Br": 2.92}, "neighbours": {"Pu1": "2 H at 2.39 and 2.40 Å (94° apart), 5 Br (2 at 3.00, 2 at 3.03 and 1 at 3.34 Å) and 1 Pu at 3.27 Å", "Pu2": "2 H at 2.42 Å (116° apart) and 5 Br (2 at 2.92, 2 at 2.98 and 1 at 3.04 Å)", "H": "4 Pu (1 at 2.39, 1 at 2.40 and 2 at 2.42 Å)", "Br1": "3 Pu (2 at 2.98 and 1 at 3.04 Å)", "Br2": "4 Pu (1 at 2.92, 2 at 3.03 and 1 at 3.34 Å)", "Br3": "3 Pu (1 at 2.92 and 2 at 3.00 Å)"}, "lowest_mixture_of_other_formulas": [{"formula": "Pu3Br7", "space_group": "P6_3mc", "share_of_atoms": 0.714, "formation_energy_eV_per_atom": -1.907, "structure_is_from": "Alexandria"}, {"formula": "PuH2", "space_group": "Fm-3m", "share_of_atoms": 0.25, "formation_energy_eV_per_atom": -0.624, "structure_is_from": "the Materials Project"}, {"formula": "Pu", "share_of_atoms": 0.036}], "energy_above_that_mixture_meV_per_atom": 34}, "structure": {"cell": {"a": 15.894, "b": 4.113, "c": 10.732, "beta": 115.84}, "sites": [["Pu", "4i", 0.085, 0, 0.4529], ["Pu", "4i", 0.3616, 0, 0.1975], ["H", "4i", 0.0822, 0, 0.674], ["Br", "4i", 0.1522, 0, 0.0121], ["Br", "4i", 0.2691, 0, 0.3807], ["Br", "4i", 0.4454, 0, 0.7664]], "relaxed_in": "r²SCAN+rVV10", "before_relaxation": {"source": "a calculated one from the Alexandria database", "space_group": "C2/m", "cell": {"a": 16.539, "b": 4.066, "c": 10.971, "beta": 118.32}, "sites": [["Pu", "4i", 0.0859, 0, 0.4547], ["Pu", "4i", 0.3593, 0, 0.2012], ["H", "4i", 0.0771, 0, 0.663], ["Br", "4i", 0.1546, 0, 0.0068], ["Br", "4i", 0.2709, 0, 0.3797], ["Br", "4i", 0.4519, 0, 0.7626]]}}, "notes_on_the_results": {"notes": ["The states at the Fermi level are averaged over about 0.1 eV. Its bands overlap so little that this average may be what gives it most of them, so they and the Sommerfeld coefficient are only rough.", "Through its 2 H and 5 Br, Pu1 shares edges with 9 Pu, and a corner with 1 Pu. Through its 2 H and 5 Br, Pu2 shares edges with 8 Pu, and a corner with 1 Pu.", "The formation energy is relative to distorted δ-Pu (not its usual form, antiferromagnetic in r²SCAN+rVV10, unlike the real metal), H₂ molecules and solid Br₂.", "In its magnetic order, a distortion strains the crystal by up to 1.5% and shifts atoms by up to 0.06 Å, which is averaged out in the structure that is given. Before that averaging, Pu2 has 2 H at 2.39 and 2.44 Å.", "Any gap is under 0.05 eV, as the valence and conduction bands touch or nearly do. They are at most 0.03 eV apart. DFT can miss strong correlation in the 5f bands of plutonium, so the real states at the Fermi level may be quite different.", "With spin–orbit coupling any gap is at most 0.05 eV."]}, "run_times": {"relaxation_and_ground_state": ["The learned potential PET-OMat, first guess at the structure, which DFT may not use (12 atoms): 9 s on 4 vCPUs (AMD EPYC).", "r²SCAN+rVV10 single point (12 atoms, 36 k-points, spin-polarised): 13 min on 4 vCPUs (Intel Xeon).", "r²SCAN+rVV10 single point, 34 runs (spin-polarised): from 59 s (12 atoms, 120 k-points, light settings) to 14 min (24 atoms, 60 k-points, light settings) on 16 vCPUs, summing to 1.9 h.", "r²SCAN+rVV10 single point (24 atoms, 144 k-points, spin-polarised): 5.8 min on 32 vCPUs (Intel Xeon).", "r²SCAN+rVV10 relaxation, with its SCF unconverged, 2 runs (spin-polarised): 4.1 min (12 atoms, 120 k-points) and 13 min (24 atoms, 75 k-points) on 16 vCPUs (Intel Xeon).", "r²SCAN+rVV10 relaxation, 3 runs (spin-polarised): from 5.3 min (12 atoms, 135 k-points, 4 steps) to 51 min (24 atoms, 144 k-points, 9 steps) on 16 vCPUs (Intel Xeon), summing to 92 min.", "r²SCAN+rVV10 relaxation (24 atoms, 75 k-points, spin-polarised, 7 steps): 55 min on 32 vCPUs (Intel Xeon).", "r²SCAN+rVV10 single point, with its SCF unconverged (24 atoms, 60 k-points, spin-polarised, light settings): 2.4 min on 16 vCPUs (Intel Xeon).", "r²SCAN+rVV10 single point with band energies (24 atoms, 144 k-points, bands at 197 k-points, spin-polarised): 13 min on 16 vCPUs (Intel Xeon).", "r²SCAN+rVV10 single point with density of states (24 atoms, 45 k-points, 360-point k-mesh for the density of states, spin-polarised): 5.6 min on 16 vCPUs (Intel Xeon).", "r²SCAN+rVV10+SOC single point with density of states (24 atoms, 45 k-points, 360-point k-mesh for the density of states): 81 min on 16 vCPUs (Intel Xeon).", "r²SCAN+rVV10+SOC single point with band energies (24 atoms, 45 k-points, bands at 12 k-points): 55 min on 16 vCPUs (Intel Xeon).", "Together these used 134 vCPU-hours."]}}